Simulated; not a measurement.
{"formula": "BiMg2O2(PO4)", "space_group": "Pnma", "property": "phonon spectrum", "method": {"name": "harmonic phonons by finite displacements in r²SCAN", "program": "The DFT code for the forces and phonopy 4.13 for the interpolation, with our own scripts for the force constants and sums", "known_error": "In our tests of r²SCAN on insulators without moments, the highest optical frequency at Γ, without any longitudinal shift, was typically 1.3% from the measured one (91 crystals) and the entropy at 298 K 1.2% (62), with nine in ten within about 6 and 4%, but one soft polar mode was 30% too low."}, "notes": ["The force constants are from frozen waves at 8 distinct wavevectors, on a superlattice that is at least 10 Å across.", "The LO–TO splitting is from Born charges and ε∞ found by perturbation theory with r²SCAN.", "The sums over the modes are given whether or not the crystal survives to each temperature, and leave out anharmonicity and thermal expansion.", "An instability between the calculated wavevectors could be missed, as could a weak one to a uniform strain.", "The Debye temperature is that of a Debye spectrum with the same mean frequency, and can lie far from the usual one, which rests on the sound waves.", "The dispersion's lines are in the reciprocal axes of the conventional cell, and run from Γ up to the wave that doubles the primitive cell. A point with * is interpolated, which is least sure for the lowest branches, and can make a real mode imaginary. At ζ = 0 the longitudinal modes have their shift for that direction. Only the lowest and the highest modes are listed, and … stands for the rest.", "Wavevectors q are in the reciprocal axes of the conventional cell.", "The vibrations are calculated without spin–orbit coupling, which can shift them with such heavy atoms.", "The remaining notes are on the crystal's structure and ground state.", "With spin–orbit coupling a gap in r²SCAN is usually too narrow, so it needn't be nearer the real one than the gap without."], "caution": "The crystal's structure or ground state is in some doubt; see the notes after the results.", "structure": {"cell": {"a": 11.901, "b": 5.286, "c": 7.808}, "sites": [["Bi", "4c", 0.0971, 0.25, 0.0088], ["Mg", "4c", 0.4011, 0.25, 0.1906], ["Mg", "4c", 0.4058, 0.25, 0.7984], ["P", "4c", 0.1983, 0.25, 0.4823], ["O", "4c", 0.2551, 0.25, 0.3068], ["O", "4c", 0.284, 0.25, 0.6274], ["O", "8d", 0.0045, 0.5019, 0.8281], ["O", "8d", 0.1245, 0.0077, 0.4946]], "relaxed_in": "r²SCAN", "starting_structure": "a calculated one from the Materials Project"}, "values": {"has_imaginary_modes": false, "highest_frequency_cm-1": 1149, "optical_frequencies_at_gamma_cm-1": [43, 60, 70, 73, 77, 79, 80, 88, 91, 93, 103, 104, 107, 118, 130, 133, 146, 149, 150, 157, 158, 162, 166, 168, 171, 181, 183, 185, 186, 190, 202, 210, 217, 229, 241, 244, 256, 262, 279, 289, 289, 307, 308, 320, 322, 323, 330, 332, 348, 355, 357, 361, 369, 371, 380, 382, 387, 388, 390, 390, 391, 395, 400, 407, 413, 415, 416, 418, 425, 425, 427, 432, 442, 451, 462, 467, 471, 479, 482, 483, 485, 500, 529, 546, 550, 555, 558, 559, 565, 574, 580, 589, 590, 591, 596, 620, 624, 625, 630, 645, 646, 964, 964, 972, 975, 981, 982, 988, 988, 1061, 1072, 1083, 1096, 1098, 1118, 1132, 1149], "frequencies_at_zone_boundary_cm-1": {"q = (1/2, 0, 0)": [31, 31, 41, 41, 58, 58, 67, 67, 82, 82, 95, 95, 99, 99, 114, 114, 115, 115, 144, 144, 152, 152, 154, 154, 164, 164, 171, 171, 183, 183, 187, 187, 192, 192, 197, 197, 240, 240, 252, 252, 283, 283, 286, 286, 307, 307, 315, 315, 329, 329, 356, 356, 361, 361, 364, 364, 371, 371, 383, 383, 389, 389, 391, 391, 398, 398, 411, 411, 411, 411, 428, 428, 429, 429, 437, 437, 458, 458, 469, 469, 481, 481, 484, 484, 542, 542, 548, 548, 558, 558, 568, 568, 587, 587, 591, 591, 594, 594, 624, 624, 625, 625, 647, 647, 964, 964, 978, 978, 981, 981, 988, 988, 1066, 1066, 1097, 1097, 1115, 1115, 1148, 1148], "q = (0, 0, 1/2)": [38, 38, 57, 57, 73, 73, 83, 83, 86, 86, 103, 103, 106, 106, 113, 113, 118, 118, 121, 121, 134, 134, 148, 148, 155, 155, 170, 170, 182, 182, 188, 188, 220, 220, 223, 223, 228, 228, 251, 251, 281, 281, 297, 297, 309, 309, 310, 310, 328, 328, 338, 338, 354, 354, 355, 355, 375, 375, 379, 379, 390, 390, 394, 394, 407, 407, 416, 416, 419, 419, 424, 424, 427, 427, 437, 437, 445, 445, 473, 473, 500, 500, 502, 502, 520, 520, 551, 551, 555, 555, 564, 564, 568, 568, 578, 578, 594, 594, 616, 616, 647, 647, 657, 657, 964, 964, 973, 973, 981, 981, 988, 988, 1072, 1072, 1096, 1096, 1124, 1124, 1141, 1141], "q = (1/2, 0, 1/2)": [38, 38, 54, 54, 77, 77, 86, 86, 87, 87, 104, 104, 105, 105, 112, 112, 118, 118, 134, 134, 141, 141, 143, 143, 148, 148, 151, 151, 184, 184, 206, 206, 209, 209, 220, 220, 228, 228, 254, 254, 284, 284, 300, 300, 309, 309, 315, 315, 328, 328, 333, 333, 349, 349, 353, 353, 375, 375, 378, 378, 394, 394, 394, 394, 402, 402, 420, 420, 422, 422, 424, 424, 426, 426, 443, 443, 446, 446, 472, 472, 474, 474, 502, 502, 545, 545, 545, 545, 552, 552, 555, 555, 576, 576, 577, 577, 595, 595, 616, 616, 646, 646, 658, 658, 964, 964, 975, 975, 981, 981, 988, 988, 1076, 1076, 1093, 1093, 1132, 1132, 1133, 1133], "q = (0, 1/2, 0)": [60, 60, 67, 67, 69, 69, 71, 71, 90, 90, 93, 93, 136, 136, 138, 138, 146, 146, 148, 148, 161, 161, 162, 162, 177, 177, 179, 179, 196, 196, 209, 209, 246, 246, 255, 255, 259, 259, 290, 290, 292, 292, 296, 296, 315, 315, 324, 324, 325, 325, 334, 334, 342, 342, 358, 358, 375, 375, 392, 392, 396, 396, 400, 400, 406, 406, 412, 412, 431, 431, 440, 440, 460, 460, 462, 462, 490, 490, 490, 490, 512, 512, 516, 516, 522, 522, 527, 527, 532, 532, 548, 548, 558, 558, 570, 570, 598, 598, 604, 604, 627, 627, 632, 632, 950, 950, 953, 953, 1030, 1030, 1051, 1051, 1068, 1068, 1085, 1085, 1111, 1111, 1112, 1112], "q = (0, 1/2, 1/2)": [61, 61, 67, 67, 69, 69, 74, 74, 88, 88, 90, 90, 128, 128, 131, 131, 140, 140, 145, 145, 165, 165, 170, 170, 179, 179, 188, 188, 201, 201, 216, 216, 257, 257, 258, 258, 263, 263, 274, 274, 299, 299, 302, 302, 310, 310, 324, 324, 325, 325, 328, 328, 353, 353, 365, 365, 366, 366, 369, 369, 403, 403, 409, 409, 413, 413, 415, 415, 431, 431, 438, 438, 455, 455, 458, 458, 483, 483, 487, 487, 511, 511, 512, 512, 527, 527, 529, 529, 551, 551, 555, 555, 564, 564, 569, 569, 578, 578, 579, 579, 633, 633, 638, 638, 951, 951, 952, 952, 1035, 1035, 1040, 1040, 1065, 1065, 1072, 1072, 1121, 1121, 1123, 1123], "q = (1/2, 1/2, 1/2)": [62, 62, 62, 62, 70, 70, 70, 70, 91, 91, 91, 91, 130, 130, 130, 130, 134, 134, 134, 134, 171, 171, 171, 171, 191, 191, 191, 191, 208, 208, 208, 208, 257, 257, 257, 257, 268, 268, 268, 268, 293, 293, 293, 293, 321, 321, 321, 321, 332, 332, 332, 332, 357, 357, 357, 357, 367, 367, 367, 367, 406, 406, 406, 406, 414, 414, 414, 414, 433, 433, 433, 433, 459, 459, 459, 459, 485, 485, 485, 485, 512, 512, 512, 512, 526, 526, 526, 526, 555, 555, 555, 555, 564, 564, 564, 564, 579, 579, 579, 579, 636, 636, 636, 636, 951, 951, 951, 951, 1037, 1037, 1037, 1037, 1068, 1068, 1068, 1068, 1123, 1123, 1123, 1123], "q = (1/2, 1/2, 0)": [63, 63, 63, 63, 69, 69, 69, 69, 91, 91, 91, 91, 130, 130, 130, 130, 147, 147, 147, 147, 175, 175, 175, 175, 177, 177, 177, 177, 195, 195, 195, 195, 254, 254, 254, 254, 272, 272, 272, 272, 290, 290, 290, 290, 323, 323, 323, 323, 333, 333, 333, 333, 351, 351, 351, 351, 380, 380, 380, 380, 398, 398, 398, 398, 411, 411, 411, 411, 436, 436, 436, 436, 460, 460, 460, 460, 490, 490, 490, 490, 514, 514, 514, 514, 523, 523, 523, 523, 542, 542, 542, 542, 564, 564, 564, 564, 601, 601, 601, 601, 630, 630, 630, 630, 952, 952, 952, 952, 1037, 1037, 1037, 1037, 1079, 1079, 1079, 1079, 1112, 1112, 1112, 1112]}, "dispersion_cm-1": {"(ζ, 0, 0)": {"ζ = 0": [0, 0, 0, 43, 60, 71, 73, 77, 79, 80, 88, 91, 93, 103, 104, 107, 124, "…", 1098, 1111, 1118, 1147, 1148], "ζ = 1/4*": [17, 20, 34, 40, 60, 62, 66, 77, 81, 81, 92, 94, 95, 103, 106, "…", 1098, 1113, 1117, 1147, 1148], "ζ = 1/2": [31, 31, 41, 41, 58, 58, 67, 67, 82, 82, 95, 95, 99, 99, 114, 114, 115, 115, 144, 144, 152, 152, 154, 154, 164, 164, 171, 171, 183, 183, "…", 988, 988, 1066, 1066, 1097, 1097, 1115, 1115, 1148, 1148]}, "(0, ζ, 0)": {"ζ = 0": [0, 0, 0, 43, 60, 70, 73, 77, 80, 88, 91, 93, 100, 103, 104, 108, 118, "…", 1097, 1098, 1118, 1132, 1148], "ζ = 1/4*": [39, 47, 59, 62, 68, 68, 74, 74, 81, 90, 99, 111, 124, 127, 132, "…", 1100, 1101, 1108, 1125, 1132], "ζ = 1/2": [59, 59, 67, 67, 69, 69, 71, 71, 90, 90, 93, 93, 136, 136, 138, 138, 146, 146, 148, 148, 161, 161, 162, 162, 177, 177, 179, 179, 196, 196, "…", 1051, 1051, 1068, 1068, 1085, 1085, 1111, 1111, 1112, 1112]}, "(0, 0, ζ)": {"ζ = 0": [0, 0, 0, 43, 60, 70, 73, 79, 80, 81, 91, 93, 103, 104, 107, 109, 118, "…", 1098, 1118, 1132, 1148, 1148], "ζ = 1/4*": [29, 31, 40, 61, 70, 70, 75, 75, 77, 90, 91, 94, 103, 105, 105, "…", 1108, 1112, 1135, 1140, 1146], "ζ = 1/2": [38, 38, 57, 57, 73, 73, 83, 83, 86, 86, 103, 103, 106, 106, 113, 113, 118, 118, 121, 121, 134, 134, 148, 148, 155, 155, 170, 170, 182, 182, "…", 988, 988, 1073, 1073, 1096, 1096, 1124, 1124, 1141, 1141]}}, "density_of_states": {"bin_width_cm-1": 100, "percent_of_modes": [9, 16, 11, 16, 16, 13, 5, 0, 0, 4, 6, 4]}, "mean_frequency_cm-1": 430, "mean_frequency_by_element_cm-1": {"Bi": 117, "Mg": 332, "P": 643, "O": 479}, "debye_temperature_of_the_mean_frequency_K": 825, "widest_gap_cm-1": 290, "branch_groups": [{"branches": 104, "range_cm-1": [0, 659], "kinetic_energy_percent": {"O": 59, "Mg": 23, "Bi": 12}}, {"branches": 16, "range_cm-1": [949, 1149], "kinetic_energy_percent": {"O": 70, "P": 30}}], "zero_point_energy_meV_per_atom": 79.9, "vibrational_free_energy_meV_per_atom": {"50 K": 80, "100 K": 78, "200 K": 70, "298 K": 54, "600 K": -26, "1000 K": -185}, "vibrational_entropy_J_per_K_mol_atoms": {"50 K": 1.5, "100 K": 4.7, "200 K": 11.8, "298 K": 18.0, "600 K": 32.1, "1000 K": 43.9}, "isochoric_heat_capacity_J_per_K_mol_atoms": {"50 K": 2.9, "100 K": 6.9, "200 K": 13.6, "298 K": 17.5, "600 K": 22.3, "1000 K": 23.9}, "isochoric_specific_heat_at_298_K_J_per_g_K": 0.456, "mean_on_site_force_constant_N_per_m": {"Bi": 257, "Mg": 177, "P": 1013, "O": 293}, "rms_displacement_along_one_axis_at_298_K_Å": {"Bi": 0.077, "Mg": 0.079, "P": 0.072, "O": 0.1}, "rms_displacement_along_one_axis_at_0_K_Å": {"Bi": 0.031, "Mg": 0.05, "P": 0.041, "O": 0.06}, "rms_displacement_by_axis_at_298_K_Å": {"Bi": {"a": 0.075, "b": 0.076, "c": 0.081}, "Mg": {"a": 0.088, "b": 0.078, "c": 0.072}, "P": {"a": 0.072, "b": 0.065, "c": 0.078}, "O": {"a": 0.108, "b": 0.093, "c": 0.1}}}, "ground_state": {"method": "r²SCAN", "program": "dft", "energy_above_hull_meV_per_atom": 0, "magnetic_order": "none"}, "notes_on_the_results": {"notes": ["The optical frequencies at Γ are without the shift of the longitudinal modes, which takes none above the highest.", "The zone's boundary is listed only where a wave doubles the cell. The softest mode there has 69% of its kinetic energy on Bi and 18% on O, and moves the atoms mostly along b. Bi moves furthest.", "The remaining notes are on the crystal's structure and ground state.", "The ground state's band edges weren't searched for again with spin–orbit coupling, so its gap with that may be too wide.", "Without spin–orbit coupling, a wide gap in r²SCAN of an oxide of Bi is typically within about 10% of the measured edge of absorption."]}, "run_times": {"this_property": ["r²SCAN single point (40 atoms, 32 k-points): 54 s on 4 vCPUs (AMD EPYC).", "r²SCAN single point, 150 runs: from 17 s (40 atoms, 32 k-points) to 2.8 min (80 atoms, 16 k-points) on 16 vCPUs, summing to 2.2 h.", "r²SCAN DFPT permittivity and Born charges with their ground state (40 atoms, 24 k-points, further k-points of its own for the field's response): 60 s on 16 vCPUs (AMD EPYC).", "phonopy, phonon spectrum and thermal properties from given force constants (40 atoms): 19 s on 4 vCPUs (Intel Xeon).", "phonopy, phonon density of states from given force constants (40 atoms): 3 s on 4 vCPUs (Intel Xeon).", "phonopy, phonon dispersion from given force constants (40 atoms): 3 s on 4 vCPUs (Intel Xeon).", "Together these used 36 vCPU-hours."]}}